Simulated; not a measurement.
{"formula": "Ag2TeSe2S", "space_group": "Cc", "property": "dielectric response", "method": {"name": "r²SCAN perturbation theory for the field, and r²SCAN+rVV10 finite displacements for the vibrations, at 0 K", "program": "dft"}, "notes": ["In our tests on crystals that have gaps under 1.5 eV and no Pb or Bi, the electronic permittivity was up to 40% off.", "The indices and the reflectance, at normal incidence, hold well below the gap and above the vibrations, and the polarisability is by Clausius and Mossotti's relation. A single permittivity is a mean over directions, and the single index and the reflectance follow from the mean electronic permittivity. The principal indices are listed lowest first, and the birefringence is their spread.", "Tensors have x along a and y in the plane of a and b, and a Born tensor is that of the atom at its site's listed position, with a row for each direction of the field. An element's sites are numbered in the structure's order.", "The listed frequencies are harmonic, at Γ and transverse, with each degenerate set given once. Stability away from Γ wasn't calculated.", "The static permittivity is for a cell that keeps its shape, so it leaves out any part from a piezoelectric strain.", "The values leave out spin–orbit coupling.", "The remaining notes are on the crystal's structure and ground state.", "r²SCAN+rVV10 puts Cu's and Ag's filled d levels too high, so such a compound's gap is typically 0.6 to 1.1 eV too narrow, and can close."], "caution": "Some of these results are doubtful; see the notes after them.", "structure": {"cell": {"a": 6.983, "b": 11.809, "c": 7.485, "beta": 113.1}, "sites": [["Ag", "4a", 0, 0.0753, 0], ["Ag", "4a", 0.0238, 0.2635, 0.5099], ["Te", "4a", 0.4996, 0.0958, 0.4971], ["Se", "4a", 0.2488, 0.3889, 0.8168], ["Se", "4a", 0.2507, 0.0569, 0.7851], ["S", "4a", 0.2896, 0.2554, 0.3453]], "relaxed_in": "r²SCAN+rVV10", "starting_structure": "a calculated one from the Open Quantum Materials Database"}, "values": {"static_permittivity": 21.1, "electronic_permittivity": 13.4, "ionic_permittivity": 7.67, "refractive_index": 3.66, "principal_refractive_indices": [3.506, 3.713, 3.75], "birefringence": 0.244, "reflectance_below_the_gap": 0.326, "electronic_polarisability_Å3_per_formula_unit": 27.3, "static_permittivity_tensor": [[23.6, 0, -3.7], [0, 20.7, 0], [-3.7, 0, 18.9]], "electronic_permittivity_tensor": [[13.9, 0, -0.5], [0, 13.8, 0], [-0.5, 0, 12.4]], "born_charges_e": [{"site": "Ag1", "mean": 1.28, "tensor": [[1.42, 0.14, 0.25], [0, 1.34, 0.14], [-0.01, 0.07, 1.07]]}, {"site": "Ag2", "mean": 1.27, "tensor": [[1.48, 0.11, -0.25], [-0.23, 1.29, 0.2], [0.15, 0.21, 1.03]]}, {"site": "Te", "mean": 3.67, "tensor": [[4.09, -0.42, -1.11], [-0.02, 3.84, -0.12], [-0.96, -0.1, 3.07]]}, {"site": "Se1", "mean": -2.04, "tensor": [[-2.55, 0.03, 0.66], [0.08, -1.61, 0.33], [0.42, 0.38, -1.95]]}, {"site": "Se2", "mean": -2.07, "tensor": [[-2.32, 0.07, 0.75], [0.11, -1.85, 0.57], [0.52, 0.2, -2.04]]}, {"site": "S", "mean": -2.1, "tensor": [[-2.13, 1.01, -0.31], [1.07, -3.0, 0.88], [-0.12, 0.51, -1.18]]}], "infrared_active_frequencies_cm-1": [34, 39, 40, 44, 45, 48, 54, 57, 63, 67, 71, 84, 85, 88, 101, 107, 115, 118, 122, 133, 149, 159, 161, 174, 177, 179, 191, 193, 204, 221, 237, 318, 322], "permittivity_that_each_adds": [0.0, 0.0, 0.59, 0.04, 0.0, 0.03, 0.32, 0.08, 0.4, 0.24, 0.89, 0.54, 0.07, 0.25, 0.59, 0.12, 0.01, 0.6, 0.01, 0.0, 0.24, 0.14, 0.61, 0.72, 0.08, 0.18, 0.18, 0.02, 0.1, 0.09, 0.02, 0.15, 0.37], "other_optical_frequencies_cm-1": [], "highest_polar_longitudinal_frequency_cm-1": 336}, "ground_state": {"method": "r²SCAN+rVV10", "program": "dft", "energy_above_hull_meV_per_atom": 3, "magnetic_order": "none"}, "notes_on_the_results": {"notes": ["The least direct gap is only 0.74 eV in r²SCAN+rVV10, whose gaps are usually too narrow, so the electronic permittivity and the figures that grow with it may be too large. In our tests r²SCAN's ε∞ was 7% above measurement in GaAs, but 29% in Cu₂O, whose band edge has d states.", "Of the 7.67 that the ions add to the mean permittivity, 0.89 comes from the vibration at 71 cm⁻¹ (kinetic energy 60% Ag, 25% Se and 14% Te) and 0.72 from that at 174 cm⁻¹ (38% Se, 29% S, 19% Te and 15% Ag). The lowest vibration that adds 0.1 or more is at 40 cm⁻¹ (76% Ag and 14% Se), and adds 0.59. The polar vibrations' mean frequency, weighted by what each adds and taken over inverse squares, is 80 cm⁻¹.", "The lowest optical vibration's kinetic energy is 75% Ag and 12% S, and the highest one's 82% S and 16% Te.", "The remaining notes are on the crystal's structure and ground state.", "The crystal's relaxation moved far from the starting structure."], "on_the_method": {"known_error": "In our tests against measurements, in r²SCAN, electronic permittivities over 5, in transition metals' compounds, were typically 16% too high (12 crystals), and static ones from 20 to 40 were 16% off (20, mostly measured at room temperature)."}}, "run_times": {"this_property": ["r²SCAN+rVV10 finite-difference Γ-point phonons with their ground state (12 atoms, 135 k-points): 5.6 min on 16 vCPUs (AMD EPYC).", "r²SCAN DFPT permittivity and Born charges with their ground state (12 atoms, 135 k-points, further k-points of its own for the field's response): 2.6 min on 16 vCPUs (AMD EPYC).", "Together these used 2.2 vCPU-hours."]}}